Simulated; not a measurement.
{"formula": "LiSr3As2H", "space_group": "Pnma", "property": "band gap under pressure", "method": {"name": "r²SCAN, from cells of slightly less and more volume with the shape and atoms relaxed, at 0 K", "program": "dft", "known_error": "In our tests of r²SCAN on nine mostly stiff crystals without moments, the gap's dE/d ln V was on average 1.0 eV from the measured one and its dE/dP 7 meV per GPa, though a soft crystal's error per GPa can be many times that."}, "notes": ["The remaining notes are on the crystal's structure and ground state.", "The gap in r²SCAN is typically 20 to 30% too narrow, by our tests."], "caution": "Some of these results are doubtful; see the notes after them.", "values": {"gap_slope_with_pressure_meV_per_GPa": -4.7, "gap_slope_with_log_volume_eV": 0.19, "least_direct_gap_slope_with_log_volume_eV": -0.14, "hydrostatic_bulk_modulus_GPa": 41.3}, "structure": {"cell": {"a": 12.055, "b": 4.473, "c": 12.619}, "sites": [["Li", "4c", 0.1349, 0.25, 0.1431], ["Sr", "4c", 0.0624, 0.25, 0.3787], ["Sr", "4c", 0.2055, 0.25, 0.702], ["Sr", "4c", 0.3687, 0.25, 0.4399], ["As", "4c", 0.3127, 0.25, 0.0153], ["As", "4c", 0.4751, 0.25, 0.6759], ["H", "4c", 0.2385, 0.25, 0.2763]], "relaxed_in": "r²SCAN", "starting_structure": "a calculated one from the Materials Project"}, "ground_state": {"method": "r²SCAN", "program": "dft", "energy_above_hull_meV_per_atom": 0, "band_gap_eV": 1.82, "magnetic_order": "none"}, "notes_on_the_results": {"notes": ["With 2% less and more volume (steps of 0.02 in ln V), and the shape and atoms relaxed, the pressure changes by +0.86 and −0.79 GPa, which is a bulk modulus of 41.3 GPa. Each 1% of volume changes a by 0.29%, b by 0.28% and c by 0.43%.", "The r²SCAN gap changes by −4 meV when squeezed and by +3 meV when stretched, so dE/d ln V is 0.19 eV and dE/dP is −4.7 meV per GPa.", "The least direct gap changes by +3 meV when squeezed and by −2 meV when stretched, so its dE/d ln V is −0.14 eV and its dE/dP is 3.5 meV per GPa.", "A slope of under 1 eV in the volume is within the method's error, so even its sign is unsure."]}, "run_times": {"this_property": ["r²SCAN relaxation in a fixed cell, 6 runs (28 atoms, 81 k-points): from 19 s (3 steps) to 34 s (4 steps) on 16 vCPUs (AMD EPYC), summing to 2.6 min.", "r²SCAN single point with band energies, 3 runs (28 atoms, bands at 17 k-points): from 12 s (12 k-points) to 15 s (20 k-points) on 16 vCPUs (AMD EPYC), summing to 39 s.", "Together these used 52 vCPU-minutes."]}}